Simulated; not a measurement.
{"material": "amorphous Si₄₉Al₁₇B₁₇Mg₁₇ oxide", "nominal_atomic_percent": {"Al": 6.39, "B": 6.39, "Mg": 6.39, "O": 62.41, "Si": 18.42}, "how_its_cells_were_made": "The learned potential PET-MAD-S 1.6 cooled 6 melts of about 99 atoms (starting temperature 3900 to 4300 K) at 110 to 120 K/ps, with its pressure corrected to DFT's, to 45% of their starting temperature, and then to 300 K in a few ps. VASP, in r²SCAN+rVV10 without spin, then relaxed each glass's atoms and volume at 0 K. Springs kept the hot anions from pairing. So fast a quench leaves more disorder than a real glass has, and the composition may really crystallise or unmix.", "caution": "Some of these results are doubtful; see the notes after them.", "cell": "Number 5 of 6. One cell's values scatter about the glass's.", "atoms_in_the_cell": {"Al": 7, "B": 7, "Mg": 6, "O": 63, "Si": 18}, "structure": {"method": "A learned potential's quench, last relaxed in r²SCAN+rVV10 by our DFT code.", "cubic_cell_side_angstrom": 10.963, "positions_angstrom": {"Al": [[5.21, 9.76, 1.29], [8.51, 10.05, 5.6], [7.14, 7.68, 3.85], [1.49, 0.48, 8.06], [3.33, 4.37, 2.05], [1.44, 6.95, 4.63], [6.11, 1.05, 10.55]], "B": [[9.74, 9.96, 1.0], [1.45, 0.32, 3.05], [0.55, 5.56, 7.02], [3.55, 7.24, 1.47], [7.28, 6.14, 7.24], [5.73, 7.86, 7.92], [8.8, 1.66, 5.8]], "Mg": [[3.29, 9.12, 3.78], [8.66, 4.36, 6.37], [3.62, 9.66, 7.24], [9.39, 7.31, 8.86], [7.81, 3.89, 3.09], [10.05, 1.19, 3.37]], "O": [[10.13, 9.49, 5.78], [4.25, 4.56, 8.2], [7.58, 7.98, 2.22], [0.54, 0.09, 4.14], [10.02, 2.02, 6.32], [2.57, 10.67, 2.85], [0.37, 6.34, 8.16], [9.68, 2.85, 8.74], [8.78, 0.7, 4.83], [3.14, 7.09, 4.09], [10.79, 4.35, 6.97], [0.44, 10.65, 9.2], [5.98, 2.74, 10.23], [1.33, 5.95, 6.04], [6.83, 0.16, 9.33], [5.7, 6.71, 3.88], [3.89, 8.45, 1.59], [0.12, 2.53, 0.01], [6.33, 3.34, 4.06], [1.87, 3.59, 1.61], [2.65, 6.22, 9.53], [2.41, 9.71, 10.7], [5.95, 0.8, 4.96], [8.93, 9.13, 0.34], [1.18, 2.17, 7.88], [7.79, 10.57, 7.03], [1.45, 8.71, 4.74], [9.29, 4.44, 10.73], [7.01, 4.49, 1.07], [8.12, 6.75, 10.91], [4.43, 5.62, 5.92], [0.12, 6.38, 3.64], [3.16, 0.23, 8.71], [0.56, 8.03, 9.85], [0.84, 1.32, 2.26], [8.62, 1.8, 10.87], [5.13, 2.93, 6.35], [5.27, 9.98, 3.02], [9.25, 10.94, 1.86], [4.62, 0.04, 0.07], [9.18, 4.5, 4.5], [8.69, 2.3, 2.47], [6.75, 0.67, 1.21], [6.6, 7.31, 7.02], [8.99, 5.49, 2.22], [2.42, 1.41, 0.05], [4.41, 9.65, 5.4], [8.58, 6.05, 7.55], [4.6, 3.47, 1.34], [5.63, 9.23, 7.97], [7.09, 9.32, 4.71], [8.6, 6.99, 4.48], [8.08, 8.7, 8.87], [2.39, 8.29, 7.88], [4.95, 7.11, 8.71], [7.72, 2.46, 6.1], [6.68, 4.9, 7.0], [1.59, 10.62, 6.53], [3.78, 4.67, 3.66], [6.23, 8.82, 0.23], [5.08, 5.31, 10.5], [3.16, 6.06, 1.37], [0.11, 9.91, 0.79]], "Si": [[5.66, 10.24, 4.56], [9.56, 5.91, 3.77], [1.38, 2.24, 0.98], [4.19, 5.79, 9.24], [9.67, 2.91, 10.35], [8.24, 1.22, 1.38], [4.33, 5.99, 4.34], [7.63, 8.2, 0.66], [8.37, 5.34, 0.73], [1.63, 7.28, 8.79], [5.07, 4.47, 6.82], [0.65, 9.94, 5.38], [0.83, 9.58, 10.33], [6.22, 2.36, 5.27], [7.19, 9.92, 8.37], [10.76, 2.82, 7.53], [5.63, 3.95, 0.26], [3.15, 0.14, 10.35]]}}, "density": {"method": "The volume that VASP's r²SCAN+rVV10 gave after the learned potential's quench.", "known_error": "It was 4% from the measured density (root mean square) in 45 oxide glasses and dense films.", "g_per_cm3": 2.42}, "thermal_conductivity": {"method": "Calculated by the harmonic theory of Allen and Feldman, in r²SCAN+rVV10 without spin, by our plane-wave PAW DFT code. That relaxed the cell's atoms again at its volume, to 0.003 eV/Å, and found its force constants by perturbation theory, at 500 eV and Γ. They were interpolated to 4×4×4 wavevectors, with the long-ranged forces of the Born charges. A mode's diffusivity sums its couplings to the others by the heat flux, and we gave that sum's delta function a Gaussian's standard deviation of 1.5 meV, which is four spacings of the lower half of the modes. The modes have Bose–Einstein statistics, and the structure is frozen at every temperature. Anharmonicity, the long free paths of sound waves, any electrons' heat and a film's interfaces are left out.", "known_error": "It usually reads low, and it failed its check on films. For about 55 bulk oxide glasses at room temperature, it gave a median 0.8 of the measured value, and 0.65 to 1.1 for eight in ten. About a quarter of those were measured as diffusivities, which we multiplied by our own heat capacities. For 19 oxide and nitride films the median was 0.8 too, but that range was 0.5 to 1.6, and it predicted the changes between one laboratory's films no better than assuming none. In–Zn and In–Ga–Zn oxides read 0.45 to 0.75, and no oxide of Hf or Zr could be checked. Other temperatures are nearly unchecked, and the cold values can be much lower still, as Si₃N₄'s was at 100 K.", "at_300_k_w_per_m_k": 0.931, "along_x_y_and_z_at_300_k_w_per_m_k": [0.974, 1.0, 0.814], "by_temperature_w_per_m_k": {"100 K": 0.468, "150 K": 0.651, "200 K": 0.776, "250 K": 0.865, "300 K": 0.931, "400 K": 1.02, "500 K": 1.07, "600 K": 1.11}}, "dielectric_response": {"method": "Perturbation theory in r²SCAN+rVV10 by our DFT code, on a shifted 2×2×2 mesh, with the ions' part from the harmonic modes at Γ. One soft mode can dominate that part in a cell.", "known_error": "These weren't themselves checked against measurements. In 356 oxide cells both constants were a median 2% above those of a method in VASP, whose static constant erred by about 25% against measured oxides. That one was 1.6 to 1.8 times too high for five of nine films with much La or Zr, and only 0.4 to 0.6 of the four highest measured constants, those of Nb₂O₅, SrTa₂O₆, LaLuO₃ and a bismuth borate.", "electronic_dielectric_constant": 2.34, "static_dielectric_constant": 6.13, "mean_born_charges_e": {"Al": 2.75, "B": 2.09, "Mg": 2.04, "O": -1.63, "Si": 3.15}}, "notes_on_the_results": {"caution": ["In this cell, as last relaxed in r²SCAN+rVV10 by our DFT code, boron has only two neighbours within 2 Å at 1 of 7 sites. The learned potential's fast quench often leaves such atoms, which a real glass needn't have. In r²SCAN+rVV10, cells with them typically have a harmonic mode at 1,800 to 2,100 cm⁻¹, which cells without them lack."]}, "run_times": ["r²SCAN+rVV10 relaxation, perturbation theory with a field and Allen–Feldman sums in our DFT code (101 atoms): 405 s on 16 vCPUs (AMD EPYC)."]}